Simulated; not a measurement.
{"formula": "Rb2YBiS4", "space_group": "P2/m", "property": "band gap under pressure", "method": {"name": "r²SCAN+rVV10, from cells of slightly less and more volume with the shape and atoms relaxed, at 0 K", "program": "dft", "known_error": "In our tests of r²SCAN on nine mostly stiff crystals without moments, the gap's dE/d ln V was on average 1.0 eV from the measured one and its dE/dP 7 meV per GPa, though a soft crystal's error per GPa can be many times that."}, "notes": ["The slopes leave out spin–orbit coupling, which can change them.", "The remaining notes are on the crystal's structure and ground state.", "Without spin–orbit coupling, the gap in r²SCAN+rVV10 of a compound of Pb, Bi or Po can be far wider than the real one, as it is in PbTe and Bi₂Te₃.", "With spin–orbit coupling a gap in r²SCAN+rVV10 is usually too narrow, so it needn't be nearer the real one than the gap without."], "values": {"gap_slope_with_pressure_meV_per_GPa": 25.9, "gap_slope_with_log_volume_eV": -1.2, "least_direct_gap_slope_with_log_volume_eV": -1.67, "hydrostatic_bulk_modulus_GPa": 46.6}, "structure": {"cell": {"a": 7.122, "b": 4.084, "c": 7.961, "beta": 107.08}, "sites": [["Rb", "1a", 0, 0, 0], ["Rb", "1e", 0.5, 0.5, 0], ["Y", "1f", 0, 0.5, 0.5], ["Bi", "1g", 0.5, 0, 0.5], ["S", "2m", 0.2252, 0, 0.6958], ["S", "2n", 0.2592, 0.5, 0.3001]], "relaxed_in": "r²SCAN+rVV10", "starting_structure": "a calculated one from the Alexandria database"}, "ground_state": {"method": "r²SCAN+rVV10", "program": "dft", "energy_above_hull_meV_per_atom": 0, "band_gap_eV": 2.39, "band_gap_with_spin_orbit_eV": 1.88, "magnetic_order": "none"}, "notes_on_the_results": {"notes": ["With 2% less and more volume (steps of 0.02 in ln V), and the shape and atoms relaxed, the pressure changes by +0.98 and −0.89 GPa, which is a bulk modulus of 46.6 GPa. Each 1% of volume changes a by 0.30%, b by 0.33% and c by 0.36%, and the angles too.", "The r²SCAN+rVV10 gap changes by +23 meV when squeezed and by −25 meV when stretched, so dE/d ln V is −1.20 eV and dE/dP is 25.9 meV per GPa.", "The least direct gap changes by +32 meV when squeezed and by −35 meV when stretched, so its dE/d ln V is −1.67 eV and its dE/dP is 35.8 meV per GPa."]}, "run_times": {"this_property": ["r²SCAN+rVV10 relaxation in a fixed cell, 7 runs (8 atoms, 168 k-points): from 8 s (1 step) to 29 s (3 steps) on 16 vCPUs (Intel Xeon), summing to 99 s.", "r²SCAN+rVV10 single point with band energies, 3 runs (8 atoms, 48 k-points): from 19 s (bands at 48 k-points) to 22 s (bands at 57 k-points) on 4 vCPUs (Intel Xeon), summing to 63 s.", "Together these used 31 vCPU-minutes."]}}